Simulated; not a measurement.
{"formula": "Ca8SnGe2", "space_group": "C2/m", "property": "relaxed structure and formation energy", "method": {"name": "r²SCAN", "program": "dft", "known_error": "On alloys and other crystals with few anions or none in our tests, it missed measured formation enthalpies by 0.05 eV per atom and volumes by 1.5% on average. Its competing phases and elements may have used any of our builds. Put on one zero, their energies agreed within 0.13 meV per atom in nine of ten, but about one magnetic run in fifty ended in another state."}, "notes": ["The values with spin–orbit coupling rest on a further run, with no atom moved and the spins started along c. All the others leave it out.", "The hull is built from a list of measured and predicted phases of these elements, in the same method. Most of those were relaxed by a learned potential and then loosely by DFT, which in a few left the potential's cell as it was.", "The states at the Fermi level are averaged over about 0.1 eV.", "A label such as Ca1 counts that element's sites, in the structure's order.", "The formation energy is relative to fcc Ca, grey Sn and diamond Ge.", "Our list of phases has no other structure of this formula, so none was compared.", "r²SCAN puts grey tin, the reference for Sn, about 0.1 eV per atom too far below white tin, the metal (against the real difference in Mehl et al., arXiv:2010.07168). So a metal's formation energy can be about 0.1 eV too high for each Sn atom, as our fit to measured intermetallics also finds, with a wide scatter. That changes its energy above the hull only where elemental Sn is a competing phase."], "caution": "Some of these results are doubtful; see the notes after them.", "values": {"formation_energy_eV_per_atom": -0.489, "energy_above_hull_meV_per_atom": 115, "cohesive_energy_eV_per_atom": 3.01, "band_gap_eV": 0.0, "states_at_fermi_level_per_eV_per_atom": 0.46, "unenhanced_sommerfeld_coefficient_mJ_per_K2_per_mol_of_atoms": 1.07, "density_g_per_cm3": 2.79, "volume_Å3_per_atom": 31.63, "magnetic_order": "ferromagnetic", "kind_of_order_is_decided_in_this_method": false, "net_moment_μB_per_formula_unit": 1.27, "formation_energy_with_spin_orbit_eV_per_atom": -0.49, "band_gap_with_spin_orbit_eV": 0.0, "states_at_fermi_level_with_spin_orbit_per_eV_per_atom": 0.46, "dimensions_of_bonding": 3, "is_polar": false, "nearest_neighbours_Å": {"Ca–Ge": 3.02, "Ca–Sn": 3.16}, "neighbours": {"Ca1": "1 Sn at 3.36 Å, 2 Ge at 3.47 Å and 10 Ca at 3.67 to 4.14 Å", "Ca2": "3 Ge (1 at 3.09 and 2 at 3.19 Å), 1 Sn at 3.34 Å and 9 Ca at 3.53 to 4.14 Å", "Ca3": "3 Ge (1 at 3.02 and 2 at 3.24 Å) and 8 Ca at 3.53 to 3.73 Å", "Ca4": "1 Ge at 3.10 Å, 2 Sn at 3.16 Å and 7 Ca at 3.59 to 3.83 Å", "Sn": "8 Ca (4 at 3.16, 2 at 3.34 and 2 at 3.36 Å) [cube]", "Ge": "9 Ca at 3.02 to 3.47 Å"}, "lowest_mixture_of_other_formulas": [{"formula": "Ca2Ge", "space_group": "Pnma", "share_of_atoms": 0.545, "formation_energy_eV_per_atom": -0.723, "structure_is_from": "the Materials Project"}, {"formula": "Ca2Sn", "space_group": "Pnma", "share_of_atoms": 0.273, "formation_energy_eV_per_atom": -0.766, "structure_is_from": "the Materials Project"}, {"formula": "Ca", "share_of_atoms": 0.182}], "energy_above_that_mixture_meV_per_atom": 115}, "structure": {"cell": {"a": 19.443, "b": 5.07, "c": 7.279, "beta": 104.13}, "sites": [["Ca", "4i", 0.0931, 0, 0.4542], ["Ca", "4i", 0.1684, 0, 0.9685], ["Ca", "4i", 0.2879, 0, 0.6733], ["Ca", "4i", 0.4613, 0, 0.2134], ["Sn", "2a", 0, 0, 0], ["Ge", "4i", 0.3095, 0, 0.2768]], "relaxed_in": "r²SCAN", "before_relaxation": {"source": "a calculated one from the Alexandria database", "space_group": "C2/m", "cell": {"a": 18.814, "b": 5.122, "c": 7.445, "beta": 104.08}, "sites": [["Ca", "4i", 0.0944, 0, 0.4536], ["Ca", "4i", 0.1691, 0, 0.9595], ["Ca", "4i", 0.2947, 0, 0.6823], ["Ca", "4i", 0.463, 0, 0.2215], ["Sn", "2a", 0, 0, 0], ["Ge", "4i", 0.3038, 0, 0.2841]]}}, "notes_on_the_results": {"notes": ["DFT reaches this structure both by itself and after a learned potential has taken the relaxation's first steps. No distortion of lower symmetry was looked for, except any that an order of spins or orbitals brings, so the crystal may be unstable against one.", "The magnetic order is undecided, since a rougher run with opposed spins, which are slight within the atomic spheres, ended near or below parallel spins and wasn't followed up. DFT often gives a metal weak moments that the real one lacks, so this one's may not be real."]}, "run_times": {"relaxation_and_ground_state": ["The learned potential PET-MAD, first guess at the structure, which DFT may not use (11 atoms): 13 s on 4 vCPUs (AMD EPYC).", "r²SCAN single point, 3 runs (11 atoms): from 20 s (135 k-points, light settings) to 24 s (36 k-points, spin-polarised) on 4 vCPUs (Intel Xeon), summing to 67 s.", "r²SCAN single point, 10 runs: from 10 s (11 atoms, 120 k-points, spin-polarised, light settings) to 32 s (22 atoms, 60 k-points, spin-polarised, light settings) on 16 vCPUs, summing to 3.5 min.", "r²SCAN relaxation, 3 runs (11 atoms): from 15 s (135 k-points, 6 steps) to 2.5 min (135 k-points, spin-polarised, 10 steps) on 16 vCPUs (AMD EPYC), summing to 3.0 min.", "r²SCAN single point with band energies (11 atoms, 280 k-points, bands at 218 k-points, spin-polarised): 41 s on 16 vCPUs (AMD EPYC).", "r²SCAN single point with density of states (11 atoms, 72 k-points, 576-point k-mesh for the density of states, spin-polarised): 18 s on 16 vCPUs (AMD EPYC).", "r²SCAN+SOC single point with density of states (11 atoms, 72 k-points, 576-point k-mesh for the density of states): 67 s on 16 vCPUs (AMD EPYC).", "Together these used 2.4 vCPU-hours."]}}